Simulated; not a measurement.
{"formula": "EuGaSn", "space_group": "P6_3/mmc", "property": "plasma frequency and Fermi velocity", "method": {"name": "r²SCAN", "program": "The DFT code and BoltzTraP2 26.3.1", "known_error": "In our tests on 28 metals, its plasma frequencies missed the measured ones by 13% in the median and were mostly too high, most of all in the magnets Fe and FeSn, at 1.7 and 2.6 times the measured."}, "notes": ["BoltzTraP2 interpolated the bands from 1080 irreducible k-points. The sums over the Fermi surface are at 300 K, without spin–orbit coupling, averaged over magnetic domains. The plasma frequency is Drude's, unscreened. All electrons are taken to have one mean free path λ, which isn't calculated. Correlations that make electrons heavier are left out.", "These are the figures of the magnetic order that is given, and can change much with that order.", "The remaining notes are on the crystal's structure and ground state.", "r²SCAN puts Eu's filled 4f levels too high, which narrows the gap of a compound of divalent Eu or closes it, and its volume can be 5% too small.", "A non-collinear magnetic order, of which none was calculated, may be lower.", "r²SCAN can choose the wrong magnetic order in a metal."], "caution": "Some of these results are doubtful; see the notes after them.", "values": {"plasma_frequency_eV": 1.31, "rms_fermi_velocity_1e5_m_per_s": 2.85, "resistivity_times_mean_free_path_1e-16_ohm_m2": 86.8, "lowest_plasma_frequency_eV": 1.24, "highest_plasma_frequency_eV": 1.35, "resistivity_times_mean_free_path_along_best_axis_1e-16_ohm_m2": 82.7, "resistivity_times_mean_free_path_along_worst_axis_1e-16_ohm_m2": 96.2}, "structure": {"cell": {"a": 4.517, "c": 18.171}, "sites": [["Eu", "2a", 0, 0, 0], ["Eu", "2b", 0, 0, 0.25], ["Ga", "4f", "1/3", "2/3", 0.1624], ["Sn", "4f", "1/3", "2/3", 0.6155]], "relaxed_in": "r²SCAN", "starting_structure": "a measured one from the Crystallography Open Database"}, "ground_state": {"method": "r²SCAN", "program": "dft", "energy_above_hull_meV_per_atom": 0, "magnetic_order": "antiferromagnetic", "kind_of_order_is_decided_in_this_method": false}, "notes_on_the_results": {"notes": ["The plasma frequency is 1.35 eV in the ab plane and 1.24 along c, with a root mean square of 1.31. On their own k-mesh, these sums have 0.22 states per eV and atom at the Fermi level.", "The resistivity times λ is 82.7 × 10⁻¹⁶ Ω m² in the ab plane and 96.2 along c, with a harmonic mean of 86.8.", "In this method it has few carriers, whose number rests on a slight overlap of the bands, so these figures are only rough.", "The remaining notes are on the crystal's structure and ground state.", "The magnetic order is undecided, since the lowest states are too close to rank with confidence.", "Spin–orbit coupling takes the ground state's density of states at the Fermi level from 0.22 to 0.34 per eV per atom."]}, "run_times": {"this_property": ["r²SCAN single point with band energies, 12 runs (24 atoms, 216 k-points, spin-polarised): from 3.5 min (bands at 33 k-points) to 8.1 min (bands at 360 k-points) on 16 vCPUs (AMD EPYC), summing to 75 min.", "BoltzTraP2, band interpolation and Boltzmann transport, 5 runs (24 atoms): from 5 s (50 bands, 172 irreducible k-points) to 16 s (50 bands, 1,080 irreducible k-points) on 4 vCPUs (AMD EPYC), summing to 42 s.", "Together these used 20 vCPU-hours."]}}